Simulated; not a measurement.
{"series": "Core levels of the products of the adsorption of ClF3 on the Cl-ended (100) faces of Si and Ge", "what_changes": "the share of Ge", "about": "These values are gathered from the members' own records, and the series may have further members that aren't given here. A pair of members is compared in the methods that have both. The methods disagree on it if two put it in opposite orders, each by more than any stated margin, and it's otherwise too close to tell if one is within that margin. Signs are counted likewise. A percentage is null where the mean size is within the margin. Agreement between methods doesn't show that they're right.", "quantities": [{"quantity": "Cl 2p3/2 binding energy from the clean face's vacuum level, in eV", "methods_and_checks": ["Plane-wave PAW DFT in VASP 6.6.1, as the difference of total energies with and without a core hole, corrected on a surface for the hole's periodic images. Each functional takes the same structure, which r²SCAN+rVV10 in our DFT code relaxed, mostly from a learned potential's proposal. Each element's binding energies are tied to one measured line, so the functionals' agreement on their size shows little, and it's their changes between members that test them. The runs have a frozen core, and on our test molecules r²SCAN's 2p shifts of Al, Si, P and S were on average 6 to 7% larger than all-electron PySCF's, by up to 0.6 eV, and some metals' were off by as large a share or more. A small shift whose initial- and final-state parts nearly cancel can be off by a larger one. A member with unlike atoms of an element gives the sort that its note names. Unless the quantity names an element, that atom can be of another element from one member to the next, as the one that binds comes first. Outside metals each face has its own zero, its vacuum level, so a change of binding energy between faces includes that of their potentials, and spectra wouldn't show it as it stands. Members can differ in their site and coverage, and their own records have the known errors."], "members": [{"member": "Si(100)-(2×1), with one Cl on each dimer atom", "note": "2p3/2 of Cl, bonded to Si of the surface", "r²SCAN": 204.23, "HSE06": 204.23, "PBEsol": 204.17}, {"member": "Si₀.₅Ge₀.₅(100)-(2×1), with one Cl on each dimer atom", "note": "2p3/2 of Cl, bonded to Si of the surface", "r²SCAN": 205.39, "HSE06": 205.38, "PBEsol": 205.29}], "agreement": {"margin": 0.1, "all methods": {"on_each_member's_sign": {"agree": 2, "disagree": 0}, "on_each_pair's_order": {"agree": 1, "disagree": 0}}, "HSE06 against r²SCAN": {"on_each_member's_sign": {"agree": 2, "disagree": 0}, "on_each_pair's_order": {"agree": 1, "disagree": 0}, "mean_difference": -0.005, "mean_absolute_difference_as_percent_of_the_mean_size": 0.0, "mean_absolute_difference_in_changes_between_members_as_percent_of_their_mean_size": 0.9}, "PBEsol against r²SCAN": {"on_each_member's_sign": {"agree": 2, "disagree": 0}, "on_each_pair's_order": {"agree": 1, "disagree": 0}, "mean_difference": -0.08, "mean_absolute_difference_as_percent_of_the_mean_size": 0.0, "mean_absolute_difference_in_changes_between_members_as_percent_of_their_mean_size": 3.4}}}, {"quantity": "shift from free ClF3's Cl bonded to 3 F, in eV", "methods_and_checks": ["Plane-wave PAW DFT in VASP 6.6.1, as the difference of total energies with and without a core hole, corrected on a surface for the hole's periodic images. Each functional takes the same structure, which r²SCAN+rVV10 in our DFT code relaxed, mostly from a learned potential's proposal. Each element's binding energies are tied to one measured line, so the functionals' agreement on their size shows little, and it's their changes between members that test them. The runs have a frozen core, and on our test molecules r²SCAN's 2p shifts of Al, Si, P and S were on average 6 to 7% larger than all-electron PySCF's, by up to 0.6 eV, and some metals' were off by as large a share or more. A small shift whose initial- and final-state parts nearly cancel can be off by a larger one. A member with unlike atoms of an element gives the sort that its note names. Unless the quantity names an element, that atom can be of another element from one member to the next, as the one that binds comes first. Outside metals each face has its own zero, its vacuum level, so a change of binding energy between faces includes that of their potentials, and spectra wouldn't show it as it stands. Members can differ in their site and coverage, and their own records have the known errors."], "members": [{"member": "Si(100)-(2×1), with one Cl on each dimer atom", "note": "2p3/2 of Cl, bonded to Si of the surface; counted from free ClF3's Cl bonded to 3 F", "r²SCAN": -8.56, "HSE06": -8.88, "PBEsol": -8.41}, {"member": "Si₀.₅Ge₀.₅(100)-(2×1), with one Cl on each dimer atom", "note": "2p3/2 of Cl, bonded to Si of the surface; counted from free ClF3's Cl bonded to 3 F", "r²SCAN": -7.4, "HSE06": -7.73, "PBEsol": -7.29}], "agreement": {"margin": 0.1, "all methods": {"on_each_member's_sign": {"agree": 2, "disagree": 0}, "on_each_pair's_order": {"agree": 1, "disagree": 0}}, "HSE06 against r²SCAN": {"on_each_member's_sign": {"agree": 2, "disagree": 0}, "on_each_pair's_order": {"agree": 1, "disagree": 0}, "mean_difference": -0.325, "mean_absolute_difference_as_percent_of_the_mean_size": 4.1, "mean_absolute_difference_in_changes_between_members_as_percent_of_their_mean_size": 0.9}, "PBEsol against r²SCAN": {"on_each_member's_sign": {"agree": 2, "disagree": 0}, "on_each_pair's_order": {"agree": 1, "disagree": 0}, "mean_difference": 0.13, "mean_absolute_difference_as_percent_of_the_mean_size": 1.6, "mean_absolute_difference_in_changes_between_members_as_percent_of_their_mean_size": 3.4}}}, {"quantity": "F 1s binding energy from the clean face's vacuum level, in eV", "methods_and_checks": ["Plane-wave PAW DFT in VASP 6.6.1, as the difference of total energies with and without a core hole, corrected on a surface for the hole's periodic images. Each functional takes the same structure, which r²SCAN+rVV10 in our DFT code relaxed, mostly from a learned potential's proposal. Each element's binding energies are tied to one measured line, so the functionals' agreement on their size shows little, and it's their changes between members that test them. The runs have a frozen core, and on our test molecules r²SCAN's 2p shifts of Al, Si, P and S were on average 6 to 7% larger than all-electron PySCF's, by up to 0.6 eV, and some metals' were off by as large a share or more. A small shift whose initial- and final-state parts nearly cancel can be off by a larger one. A member with unlike atoms of an element gives the sort that its note names. Unless the quantity names an element, that atom can be of another element from one member to the next, as the one that binds comes first. Outside metals each face has its own zero, its vacuum level, so a change of binding energy between faces includes that of their potentials, and spectra wouldn't show it as it stands. Members can differ in their site and coverage, and their own records have the known errors."], "members": [{"member": "Si(100)-(2×1), with one Cl on each dimer atom", "note": "1s of F, bonded to Si of the surface", "r²SCAN": 691.78, "HSE06": 691.72, "PBEsol": 691.65}, {"member": "Si₀.₅Ge₀.₅(100)-(2×1), with one Cl on each dimer atom", "note": "1s of F, bonded to Si of the surface", "r²SCAN": 691.9, "HSE06": 691.81, "PBEsol": 691.75}], "agreement": {"margin": 0.1, "all methods": {"on_each_member's_sign": {"agree": 2, "disagree": 0}, "on_each_pair's_order": {"agree": 0, "disagree": 0, "too_close_to_tell": 1}}, "HSE06 against r²SCAN": {"on_each_member's_sign": {"agree": 2, "disagree": 0}, "on_each_pair's_order": {"agree": 0, "disagree": 0, "too_close_to_tell": 1}, "mean_difference": -0.075, "mean_absolute_difference_as_percent_of_the_mean_size": 0.0, "mean_absolute_difference_in_changes_between_members_as_percent_of_their_mean_size": 25.0}, "PBEsol against r²SCAN": {"on_each_member's_sign": {"agree": 2, "disagree": 0}, "on_each_pair's_order": {"agree": 0, "disagree": 0, "too_close_to_tell": 1}, "mean_difference": -0.14, "mean_absolute_difference_as_percent_of_the_mean_size": 0.0, "mean_absolute_difference_in_changes_between_members_as_percent_of_their_mean_size": 16.7}}}, {"quantity": "shift from free ClF3's F bonded to Cl, in eV", "methods_and_checks": ["Plane-wave PAW DFT in VASP 6.6.1, as the difference of total energies with and without a core hole, corrected on a surface for the hole's periodic images. Each functional takes the same structure, which r²SCAN+rVV10 in our DFT code relaxed, mostly from a learned potential's proposal. Each element's binding energies are tied to one measured line, so the functionals' agreement on their size shows little, and it's their changes between members that test them. The runs have a frozen core, and on our test molecules r²SCAN's 2p shifts of Al, Si, P and S were on average 6 to 7% larger than all-electron PySCF's, by up to 0.6 eV, and some metals' were off by as large a share or more. A small shift whose initial- and final-state parts nearly cancel can be off by a larger one. A member with unlike atoms of an element gives the sort that its note names. Unless the quantity names an element, that atom can be of another element from one member to the next, as the one that binds comes first. Outside metals each face has its own zero, its vacuum level, so a change of binding energy between faces includes that of their potentials, and spectra wouldn't show it as it stands. Members can differ in their site and coverage, and their own records have the known errors."], "members": [{"member": "Si(100)-(2×1), with one Cl on each dimer atom", "note": "1s of F, bonded to Si of the surface; counted from free ClF3's F bonded to Cl (the mean of 3 such atoms, at 693.16 eV in r²SCAN, which lie from 692.35 to 694.77)", "r²SCAN": -1.38, "HSE06": -1.4, "PBEsol": -1.53}, {"member": "Si₀.₅Ge₀.₅(100)-(2×1), with one Cl on each dimer atom", "note": "1s of F, bonded to Si of the surface; counted from free ClF3's F bonded to Cl (the mean of 3 such atoms, at 693.16 eV in r²SCAN, which lie from 692.35 to 694.77)", "r²SCAN": -1.26, "HSE06": -1.3, "PBEsol": -1.43}], "agreement": {"margin": 0.1, "all methods": {"on_each_member's_sign": {"agree": 2, "disagree": 0}, "on_each_pair's_order": {"agree": 0, "disagree": 0, "too_close_to_tell": 1}}, "HSE06 against r²SCAN": {"on_each_member's_sign": {"agree": 2, "disagree": 0}, "on_each_pair's_order": {"agree": 0, "disagree": 0, "too_close_to_tell": 1}, "mean_difference": -0.03, "mean_absolute_difference_as_percent_of_the_mean_size": 2.3, "mean_absolute_difference_in_changes_between_members_as_percent_of_their_mean_size": 16.7}, "PBEsol against r²SCAN": {"on_each_member's_sign": {"agree": 2, "disagree": 0}, "on_each_pair's_order": {"agree": 0, "disagree": 0, "too_close_to_tell": 1}, "mean_difference": -0.16, "mean_absolute_difference_as_percent_of_the_mean_size": 12.1, "mean_absolute_difference_in_changes_between_members_as_percent_of_their_mean_size": 16.7}}}, {"quantity": "shift from the substrate's own line, of a surface atom that the species has changed, in eV", "methods_and_checks": ["Plane-wave PAW DFT in VASP 6.6.1, as the difference of total energies with and without a core hole, corrected on a surface for the hole's periodic images. Each functional takes the same structure, which r²SCAN+rVV10 in our DFT code relaxed, mostly from a learned potential's proposal. Each element's binding energies are tied to one measured line, so the functionals' agreement on their size shows little, and it's their changes between members that test them. The runs have a frozen core, and on our test molecules r²SCAN's 2p shifts of Al, Si, P and S were on average 6 to 7% larger than all-electron PySCF's, by up to 0.6 eV, and some metals' were off by as large a share or more. A small shift whose initial- and final-state parts nearly cancel can be off by a larger one. A member with unlike atoms of an element gives the sort that its note names. Unless the quantity names an element, that atom can be of another element from one member to the next, as the one that binds comes first. Outside metals each face has its own zero, its vacuum level, so a change of binding energy between faces includes that of their potentials, and spectra wouldn't show it as it stands. Members can differ in their site and coverage, and their own records have the known errors."], "members": [{"member": "Si(100)-(2×1), with one Cl on each dimer atom", "note": "2p3/2 of surface Si bonded to Cl and Si, and to 2 F of the species", "r²SCAN": 3.26, "HSE06": 3.23, "PBEsol": 2.94}, {"member": "Si₀.₅Ge₀.₅(100)-(2×1), with one Cl on each dimer atom", "note": "2p3/2 of surface Si bonded to Cl and Ge, and to F and Cl of the species", "r²SCAN": 2.85, "HSE06": 2.83, "PBEsol": 2.57}], "agreement": {"margin": 0.1, "all methods": {"on_each_member's_sign": {"agree": 2, "disagree": 0}, "on_each_pair's_order": {"agree": 1, "disagree": 0}}, "HSE06 against r²SCAN": {"on_each_member's_sign": {"agree": 2, "disagree": 0}, "on_each_pair's_order": {"agree": 1, "disagree": 0}, "mean_difference": -0.025, "mean_absolute_difference_as_percent_of_the_mean_size": 0.8, "mean_absolute_difference_in_changes_between_members_as_percent_of_their_mean_size": 2.4}, "PBEsol against r²SCAN": {"on_each_member's_sign": {"agree": 2, "disagree": 0}, "on_each_pair's_order": {"agree": 1, "disagree": 0}, "mean_difference": -0.3, "mean_absolute_difference_as_percent_of_the_mean_size": 9.8, "mean_absolute_difference_in_changes_between_members_as_percent_of_their_mean_size": 9.8}}}]}